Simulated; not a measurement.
{"formula": "Sr3Pt2Si4", "space_group": "C2/m", "property": "optical response and colour of a metal", "method": {"name": "r²SCAN", "program": "dft", "known_error": "In our tests on 21 metals, its reflectance near 633 nm missed the measured one by 4 percentage points in the median, but by 19 to 28 in copper, TiN and AuAl₂, and in an earlier test by 38 in VN."}, "notes": ["The spectrum is that of independent particles, without local fields or spin–orbit coupling. The free electrons' damping isn't calculated, but taken as 0.1 eV. The transitions between bands are smeared by 0.1 eV, and their lifetimes, which would smooth peaks and dips, are left out.", "The lowest plasmon is taken as the first energy at which ε₁ rises through zero with an ε₂ under 2, or under 5 if that zero is sharp. The strongest peak of energy loss can lie far higher. Over 8 eV ε₁ often grazes zero, so the plasmon can be many eV wide, and another zero could have counted. Its energy hasn't been tested against measurement."], "structure": {"cell": {"a": 12.043, "b": 3.981, "c": 8.76, "beta": 94.9}, "sites": [["Sr", "2a", 0, 0, 0], ["Sr", "4i", 0.3317, 0, 0.3352], ["Pt", "4i", 0.3902, 0, 0.7225], ["Si", "4i", 0.0526, 0, 0.3892], ["Si", "4i", 0.2803, 0, 0.9383]], "relaxed_in": "r²SCAN", "starting_structure": "a calculated one from the Alexandria database"}, "values": {"unscreened_plasma_energy_of_free_electrons_eV": 3.88, "least_unscreened_plasma_energy_over_polarisations_eV": 0.89, "polarisation_of_plasmon_and_onset": "in the direction in which the crystal conducts best", "lowest_plasmon_eV": 13.31, "interband_onset_eV": null, "reflectance_percent": {"450 nm": 36, "550 nm": 47, "633 nm": 45, "650 nm": 44}, "permittivity_at_633_nm": {"ε1": 1.4, "ε2": 13}, "dip_in_reflectance": {"wavelength_nm": 410, "reflectance_percent": 33}, "interband_ε2": {"0.5 eV": 29, "0.75 eV": 31, "1 eV": 14, "1.25 eV": 12, "1.5 eV": 10, "2 eV": 12, "3 eV": 7.2, "5 eV": 5.6}, "colour_CIELAB": {"L*": 73, "a*": -3, "b*": 12, "C*": 12}, "sunlight_absorbed_by_an_opaque_piece_percent": 52, "daylight_through_a_10_nm_film_percent": 40, "width_of_hyperbolic_range_eV": 0.8, "absorption_of_a_small_sphere_in_water_um2_per_um3": {"400 to 700 nm": 19, "700 to 1350 nm": 6.2}, "mean_interband_ε2_from_800_to_2500_nm": 19}, "ground_state": {"method": "r²SCAN", "program": "dft", "energy_above_hull_meV_per_atom": 23, "magnetic_order": "none"}, "notes_on_the_results": {"notes": ["A reflectance is a flat surface's at normal incidence, and the colour is that of its mirror reflection in daylight. They and ε are means over polarisations. The film is free-standing, and the sunlight is AM1.5G. The sphere is far smaller than the wavelength, and a value for a range is a mean over photon energy. The dip is the lowest clear local minimum from 390 to 750 nm, and its place is only rough.", "The crystal is so anisotropic that the film is calculated from the whole tensor of ε, and not from its mean. The film's value is the daylight that passes through flat grains which are much wider than the wavelength, averaged over all their orientations, for unpolarised light that falls face on. A single crystal 10 nm thick would pass 33 to 47%, depending on its orientation. A film whose grains are far smaller than its thickness would pass 40%, by Bruggeman's effective medium. We haven't tested either model of the grains against a measured film, and grains of a size between them can give a value outside both.", "The free electrons' plasma energy is 3.88 eV (5.6 along b, 3.7 at 32° from c and 0.9 at 37° from a). The plasmon is given for light polarised in the direction in which the crystal conducts best. That polarisation's ε₁ first rises through zero at 2.58 eV, but with an ε₂ of 6.7 that is too damped to count as a plasmon. The lowest zero that is sharp, or has little loss, is the plasmon at 13.31 eV.", "Up to 8 eV, the mean ε₂ of the transitions between bands has local peaks of 33 at 0.6 eV and 11 at 3.6 eV. For light polarised in the direction in which the crystal conducts best, the ε₂ of the transitions between bands is already over 1 at 0.3 eV, the lowest energy that is looked at, so no onset is given. A clear window, in which it stays under 1 just above the plasmon, is looked for only where the plasmon lies under 5 eV.", "At 633 nm, by axis, ε is −3.7 + 17i along b, −0.96 + 16i at 31° from c and 8.8 + 4.6i at 36° from a. Depending on the polarisation, the reflectance runs from 28 to 56%, a contrast of 28 points.", "Between 0.5 and 5 eV, a small sphere of it in water absorbs with its most prominent peak at 2.51 eV, where its cross-section for each volume is 26 μm² per μm³ and ε is −1.9 + 6.4i for the polarisation that absorbs most. By 5 eV that cross-section has risen further, to 77. The sphere's plasmon needs ε₁ near −3.5 and a small ε₂.", "From 0.33 eV to 1.13 eV the crystal is hyperbolic: ε₁ is negative for one polarisation and positive for another, and in both larger in size than ε₂. The loss matters least at 0.39 eV, where ε is −167 + 74i along b and 5.3 + 2.4i at 36° from a. Its lower end is set by the positive ε₁, and just beyond it ε is 2.8 + 3.4i at 36° from a. Its upper end is set by the negative ε₁, and just beyond it ε is −14 + 14i along b."]}, "run_times": {"this_property": ["r²SCAN single point with independent-particle optics (9 atoms, 324 k-points, 126 bands, k·p interpolation between the k-points): 56 s on 16 vCPUs (Intel Xeon)."]}}